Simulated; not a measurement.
{"formula": "Pd2IrTe6", "space_group": "C2/m", "property": "optical response and colour of a metal", "method": {"name": "r²SCAN+rVV10", "program": "dft", "known_error": "In our tests on 21 metals, its reflectance near 633 nm missed the measured one by 4 percentage points in the median, but by 19 to 28 in copper, TiN and AuAl₂, and in an earlier test by 38 in VN."}, "notes": ["The spectrum is that of independent particles, without local fields or spin–orbit coupling. The free electrons' damping isn't calculated, but taken as 0.1 eV. The transitions between bands are smeared by 0.1 eV, and their lifetimes, which would smooth peaks and dips, are left out.", "A reflectance is a flat surface's at normal incidence, and the colour is that of its mirror reflection in daylight. They and ε are means over polarisations. The film is free-standing and has that mean ε, and the sunlight is AM1.5G. The sphere is far smaller than the wavelength, and a value for a range is a mean over photon energy.", "Local fields would change ε most for light polarised perpendicular to its layers.", "The lowest plasmon is taken as the first energy at which ε₁ rises through zero with an ε₂ under 2, or under 5 if that zero is sharp. The strongest peak of energy loss can lie far higher. Over 8 eV ε₁ often grazes zero, so the plasmon can be many eV wide, and another zero could have counted. Its energy hasn't been tested against measurement."], "structure": {"cell": {"a": 17.446, "b": 4.036, "c": 6.92, "beta": 98.64}, "sites": [["Pd", "4i", 0.333, 0, 0.6702], ["Ir", "2a", 0, 0, 0], ["Te", "4i", 0.1528, 0, 0.0668], ["Te", "4i", 0.1775, 0, 0.5926], ["Te", "4i", 0.4876, 0, 0.7469]], "relaxed_in": "r²SCAN+rVV10", "starting_structure": "a calculated one from the Alexandria database"}, "values": {"unscreened_plasma_energy_of_free_electrons_eV": 3.08, "least_unscreened_plasma_energy_over_polarisations_eV": 1.75, "polarisation_of_plasmon_and_onset": "in the direction in which the crystal conducts best", "lowest_plasmon_eV": 17.9, "interband_onset_eV": null, "reflectance_percent": {"450 nm": 47, "550 nm": 50, "633 nm": 52, "650 nm": 53}, "permittivity_at_633_nm": {"ε1": -2.1, "ε2": 17}, "interband_ε2": {"0.5 eV": 31, "0.75 eV": 27, "1 eV": 24, "1.25 eV": 27, "1.5 eV": 26, "2 eV": 16, "3 eV": 11, "5 eV": 6.0}, "plasmonic_quality_−ε1/ε2_at_633_nm": 0.12, "colour_CIELAB": {"L*": 76, "a*": 1, "b*": 3, "C*": 3}, "sunlight_absorbed_by_an_opaque_piece_percent": 47, "daylight_through_a_10_nm_film_percent": 32, "width_of_hyperbolic_range_eV": 0.0, "absorption_of_a_small_sphere_in_water_um2_per_um3": {"400 to 700 nm": 18, "700 to 1350 nm": 5.5}, "mean_interband_ε2_from_800_to_2500_nm": 27}, "ground_state": {"method": "r²SCAN+rVV10", "program": "dft", "energy_above_hull_meV_per_atom": 72, "magnetic_order": "none"}, "notes_on_the_results": {"notes": ["The free electrons' plasma energy is 3.08 eV (3.6 along b, 3.6 perpendicular to the ab plane and 1.8 along a). The plasmon is given for light polarised in the direction in which the crystal conducts best. That polarisation's ε₁ first rises through zero at 1.18 eV, but with an ε₂ of 16 that is too damped to count as a plasmon. The lowest zero that is sharp, or has little loss, is the plasmon at 17.90 eV.", "Up to 8 eV, the mean ε₂ of the transitions between bands has a local peak of 7.1 at 5.9 eV. For light polarised in the direction in which the crystal conducts best, the ε₂ of the transitions between bands is already over 1 at 0.3 eV, the lowest energy that is looked at, so no onset is given. A clear window, in which it stays under 1 just above the plasmon, is looked for only where the plasmon lies under 5 eV.", "At 633 nm, by axis, ε is −12 + 21i nearly perpendicular to the ab plane, 3.1 + 12i at 6° from a and 3.2 + 16i along b. Depending on the polarisation, the reflectance runs from 42 to 68%, a contrast of 26 points.", "Between 0.5 and 5 eV, a small sphere of it in water absorbs with its most prominent peak at 4.28 eV, where its cross-section for each volume is 58 μm² per μm³ and ε is −0.75 + 4.5i for the polarisation that absorbs most. The sphere's plasmon needs ε₁ near −3.5 and a small ε₂.", "From 1.40 eV to 4.39 eV, ε₁ is negative for one polarisation and positive for another, and that is the widest of several such stretches. But to count as hyperbolic it has to be larger in size than ε₂ in both, and no such range is 0.05 eV wide. Within that stretch it comes nearest at 2.20 eV, where ε is −12 + 14i nearly perpendicular to the ab plane and 5.9 + 12i at 5° from a.", "The remaining notes are on the crystal's structure and ground state.", "The crystal lies 72 meV per atom above another structure of this formula, one built by analogy with a form of Pd₂AuTe₆, in space group P-31m."]}, "run_times": {"this_property": ["r²SCAN+rVV10 single point with independent-particle optics (9 atoms, 240 k-points, 120-point k-mesh for the optics, 158 bands, k·p interpolation between the k-points): 20 s on 16 vCPUs (AMD EPYC)."]}}